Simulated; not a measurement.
{"material": "amorphous Hf₀.₉P₀.₁O₂.₀₅ on monolayer MoS₂", "family": "amorphous insulators on monolayer channels", "design": {"channel": "MoS2", "host": "Hf", "guest": "P", "share": 0.1, "nitrogen": 0}, "what": "one periodic stack of amorphous Hf₀.₉P₀.₁O₂.₀₅ and monolayer MoS₂, with two interfaces", "formula": "Hf33Mo12H8O80P4S24", "method": "A stack is periodic, with one perfect trigonal prismatic sheet of 12 formula units between the two faces of a film of the insulator. The film was melted and quenched alone by the learned potential PET-MAD, with every mass set to 25 u, and four hydrogens on each face, which extra anions balance (two H₂O in an oxide). Restraints kept it within 21 Å, the anions apart, and each hydrogen on an anion near its face. That potential, with D3's dispersion, laid the sheet on the film and set the stack's height. Then r²SCAN+rVV10 relaxed its atoms for up to about eight steps at Γ, and r²SCAN at one other k-point lined up the sheet and the film's middle by the potentials at their atoms. The insulator's edges are medians over 6 cells of the glass alone, which PET-MAD quenched and r²SCAN relaxed. They are from PBE0 with 1/ε∞ of exact exchange, in one snapshot of PET-MAD's zero-point and 300 K vibrations. The sheet is cut from the 2H crystal, as r²SCAN+rVV10 relaxes that. Its edges are the free sheet's in HSE06, each moved as spin–orbit coupling moves r²SCAN's. The code is our DFT code, but for the crystal, the spin–orbit shifts and the glass's ε∞, which are VASP's.", "check_against_measurements": {"summary": "This method failed its check, against 20 barriers for holes by photoemission on MoS₂ and WS₂ of one or more layers. A change of insulator was 1.31 eV off (root mean square), where 0.5 was allowed and predicting no change gives 1.28. The values were 1.0 eV off, and the worst, one each of TiO₂ and ZnO, 2.5 eV. Three changes of channel on silica were 0.95 eV off, against 0.57. Six conduction edges by internal photoemission were from 0.4 eV too low to 1.4 eV too high. These figures are from before hydrogen was tethered to the anions in the melt. The channel's gap, which the barrier for electrons subtracts, is unchecked, as are the density, the permittivity and the bonds.", "properties": {}}, "caveats": ["The barriers rest on the dipoles of the film's faces, which the potential and the assumed amount of hydrogen set, and the standard errors leave that out. The potential feels no long-range field, and nothing keeps a film unpolarised. So a stack's barriers are for the film's middle, between faces whose own can differ by 2 eV. An insulator that is grown on a sheet may meet it quite differently, and its screening of the sheet's gap isn't included.", "A stack has a gap if r²SCAN gives it over 0.3 eV at its one k-point. The others are averaged in, and the mean is unsound if they are the majority.", "By our own rule, a cell is partly crystallised if its cations' strongest Bragg peak is over half a perfect crystal's. Glassy ones have 0.15 to 0.4 of it, and some lie between.", "The hybrid's gaps of these glasses can miss those of real films by about 2 eV either way. Silica's is 9.9 eV against a measured 8.9 (Afanas'ev and Stesmans, 2000).", "The quick quench leaves defects in some films, such as molecules of water, or silicon with under four anions."], "against_photoemission": "This very pair wasn't compared. In the check's HfO₂ on multilayer MoS₂, the barrier for holes is 0.19 eV above the median of 2 series of measurements (whose values span 0.2 eV). This design may miss by another amount.", "this_stack": {"electron_barrier_ev": 2.386, "hole_barrier_ev": 1.925, "r2scan_gap_at_one_k_point_ev": 2.123}, "mean_of_all_stacks": {"electron_barrier_ev": 2.424, "hole_barrier_ev": 1.885, "percent_with_a_gap": 100.0}, "partly_crystallised": false, "strongest_bragg_peak_of_the_cations": 0.335, "closest_pair_across_without_hydrogen": {"atoms": "S–O", "angstrom": 2.94}, "hydrogens_on_no_anion": 0, "oxygens_with_two_or_more_hydrogens": 0, "quench_ps": 14.1, "structure_from_learned_potential": {"lattice_angstrom": [[11.0, 0.0, 0.0], [-5.5, 9.526, 0.0], [0.0, 0.0, 24.359]], "sites_fractional": [["Mo", 0.1542, 0.6559, 0.0625], ["S", 0.8213, 0.3234, 0.9988], ["S", 0.8214, 0.3221, 0.1267], ["Mo", 0.3218, 0.9905, 0.0622], ["S", 0.9846, 0.6527, 0.0005], ["S", 0.9877, 0.6559, 0.127], ["Mo", 0.1553, 0.1573, 0.0623], ["S", 0.822, 0.8229, 0.9985], ["S", 0.8209, 0.8234, 0.126], ["Mo", 0.3218, 0.4897, 0.0618], ["S", 0.989, 0.1569, 0.9984], ["S", 0.9885, 0.1565, 0.1261], ["Mo", 0.4888, 0.8234, 0.0621], ["S", 0.155, 0.4904, 0.9983], ["S", 0.1561, 0.4908, 0.1259], ["Mo", 0.4878, 0.3235, 0.0621], ["S", 0.1545, 0.9898, 0.9988], ["S", 0.1554, 0.9908, 0.1262], ["Mo", 0.6547, 0.656, 0.062], ["S", 0.3215, 0.323, 0.9981], ["S", 0.3215, 0.3239, 0.1259], ["Mo", 0.822, 0.9902, 0.062], ["S", 0.4888, 0.6571, 0.9981], ["S", 0.4881, 0.6557, 0.1254], ["Mo", 0.6554, 0.1566, 0.0623], ["S", 0.3212, 0.8234, 0.9985], ["S", 0.3209, 0.8238, 0.1258], ["Mo", 0.8192, 0.488, 0.0634], ["S", 0.4889, 0.1569, 0.9985], ["S", 0.4887, 0.1572, 0.126], ["Mo", 0.9875, 0.8223, 0.0628], ["S", 0.6548, 0.4896, 0.9983], ["S", 0.653, 0.4897, 0.1264], ["Mo", 0.9884, 0.323, 0.0625], ["S", 0.6555, 0.9905, 0.9984], ["S", 0.6559, 0.9908, 0.1259], ["O", 0.3965, 0.4575, 0.4712], ["Hf", 0.1562, 0.7314, 0.8296], ["O", 0.613, 0.0548, 0.5384], ["O", 0.5226, 0.8409, 0.7556], ["Hf", 0.9636, 0.4849, 0.4763], ["O", 0.1894, 0.2755, 0.6352], ["O", 0.462, 0.513, 0.6453], ["O", 0.4866, 0.1111, 0.7381], ["O", 0.4923, 0.718, 0.4572], ["P", 0.9815, 0.8817, 0.7853], ["O", 0.6697, 0.5734, 0.5379], ["O", 0.0034, 0.619, 0.6936], ["Hf", 0.3878, 0.8932, 0.7262], ["O", 0.6422, 0.2268, 0.3864], ["O", 0.7715, 0.0144, 0.4685], ["Hf", 0.0189, 0.0992, 0.6837], ["O", 0.9732, 0.399, 0.6511], ["O", 0.0236, 0.4002, 0.3384], ["Hf", 0.2955, 0.5629, 0.4894], ["O", 0.2582, 0.6921, 0.7623], ["O", 0.8806, 0.315, 0.4245], ["O", 0.1566, 0.6398, 0.4831], ["O", 0.3902, 0.2327, 0.8418], ["O", 0.2272, 0.9332, 0.7073], ["Hf", 0.4959, 0.5924, 0.3955], ["O", 0.1108, 0.726, 0.5906], ["Hf", 0.5216, 0.4501, 0.8177], ["O", 0.8591, 0.3559, 0.2676], ["Hf", 0.2383, 0.643, 0.3399], ["O", 0.1014, 0.7021, 0.3818], ["O", 0.2637, 0.4578, 0.7719], ["O", 0.9698, 0.8989, 0.7214], ["O", 0.429, 0.2764, 0.5368], ["O", 0.706, 0.5173, 0.7024], ["O", 0.1182, 0.5788, 0.2691], ["O", 0.4037, 0.1602, 0.3088], ["O", 0.4524, 0.3292, 0.7451], ["O", 0.6985, 0.7665, 0.6781], ["O", 0.6536, 0.2971, 0.4977], ["O", 0.2779, 0.6676, 0.8711], ["O", 0.8773, 0.1192, 0.3676], ["Hf", 0.6856, 0.1488, 0.462], ["O", 0.2501, 0.5219, 0.4018], ["P", 0.7555, 0.6415, 0.487], ["O", 0.4275, 0.6393, 0.3258], ["O", 0.9333, 0.4121, 0.5502], ["P", 0.1077, 0.8396, 0.4015], ["O", 0.9155, 0.148, 0.6207], ["Hf", 0.6939, 0.8303, 0.7524], ["O", 0.248, 0.5051, 0.5687], ["O", 0.2171, 0.9619, 0.365], ["Hf", 0.0692, 0.8222, 0.6577], ["O", 0.377, 0.8419, 0.3401], ["O", 0.4578, 0.811, 0.2354], ["O", 0.878, 0.6934, 0.6198], ["O", 0.3344, 0.0199, 0.5624], ["Hf", 0.3152, 0.3882, 0.7037], ["Hf", 0.8427, 0.5293, 0.7632], ["O", 0.0846, 0.9976, 0.6248], ["O", 0.3933, 0.1609, 0.425], ["O", 0.5094, 0.9834, 0.438], ["Hf", 0.5007, 0.3478, 0.4627], ["O", 0.0749, 0.3355, 0.2433], ["O", 0.7428, 0.8787, 0.2626], ["Hf", 0.0683, 0.2947, 0.4021], ["Hf", 0.3102, 0.1038, 0.7717], ["O", 0.6623, 0.5589, 0.436], ["Hf", 0.1021, 0.488, 0.7291], ["O", 0.7779, 0.331, 0.7327], ["Hf", 0.5739, 0.8467, 0.3006], ["O", 0.6779, 0.802, 0.3731], ["Hf", 0.8206, 0.2023, 0.6832], ["O", 0.6196, 0.0511, 0.3154], ["O", 0.5945, 0.7484, 0.5797], ["O", 0.1083, 0.0023, 0.811], ["O", 0.4286, 0.2208, 0.6377], ["O", 0.8136, 0.0326, 0.7195], ["O", 0.7914, 0.7958, 0.4814], ["O", 0.4397, 0.529, 0.8655], ["O", 0.1585, 0.8736, 0.4616], ["O", 0.9676, 0.8362, 0.3942], ["Hf", 0.0675, 0.3087, 0.5731], ["O", 0.0261, 0.2757, 0.7227], ["Hf", 0.3959, 0.6615, 0.6188], ["O", 0.0856, 0.7685, 0.8976], ["Hf", 0.6705, 0.6184, 0.6285], ["Hf", 0.2399, 0.8284, 0.5299], ["O", 0.1787, 0.2819, 0.3292], ["O", 0.5464, 0.6083, 0.7662], ["O", 0.1282, 0.1907, 0.5369], ["Hf", 0.7894, 0.2306, 0.3385], ["O", 0.8833, 0.6181, 0.4847], ["Hf", 0.4091, 0.6516, 0.8107], ["O", 0.2564, 0.5356, 0.6753], ["Hf", 0.2548, 0.1606, 0.5847], ["Hf", 0.8553, 0.9397, 0.4103], ["O", 0.7162, 0.4968, 0.8251], ["Hf", 0.4525, 0.039, 0.3692], ["Hf", 0.5528, 0.1943, 0.5736], ["O", 0.8447, 0.8551, 0.81], ["O", 0.2005, 0.1726, 0.7257], ["O", 0.0966, 0.1305, 0.4148], ["O", 0.3858, 0.7677, 0.5399], ["Hf", 0.2767, 0.1886, 0.3661], ["P", 0.0209, 0.417, 0.2722], ["O", 0.0103, 0.5244, 0.798], ["O", 0.0918, 0.3753, 0.482], ["O", 0.6406, 0.16, 0.6449], ["Hf", 0.6003, 0.8625, 0.516], ["O", 0.9882, 0.7445, 0.789], ["O", 0.303, 0.9245, 0.8063], ["O", 0.437, 0.3871, 0.3795], ["O", 0.6979, 0.3997, 0.6115], ["O", 0.6027, 0.81, 0.8414], ["O", 0.3907, 0.821, 0.6522], ["Hf", 0.9102, 0.5218, 0.6151], ["Hf", 0.5889, 0.2973, 0.6919], ["H", 0.3774, 0.1206, 0.2725], ["H", 0.1529, 0.3028, 0.2924], ["H", 0.7744, 0.8966, 0.2252], ["H", 0.4594, 0.7618, 0.2032], ["H", 0.2739, 0.6383, 0.9085], ["H", 0.6425, 0.7807, 0.87], ["H", 0.3541, 0.1999, 0.878], ["H", 0.0097, 0.7845, 0.9057]]}, "structure_after_r2scan": {"lattice_angstrom": [[11.0, 0.0, 0.0], [-5.5, 9.526, 0.0], [0.0, 0.0, 24.359]], "sites_fractional": [["Mo", 0.0686, 0.6103, 0.062], ["S", 0.7348, 0.2766, 0.9977], ["S", 0.735, 0.2767, 0.1261], ["Mo", 0.2352, 0.9434, 0.0621], ["S", 0.9012, 0.6088, 0.9979], ["S", 0.9017, 0.6101, 0.126], ["Mo", 0.0682, 0.1101, 0.062], ["S", 0.7349, 0.7767, 0.9974], ["S", 0.7357, 0.7764, 0.1248], ["Mo", 0.2346, 0.4433, 0.0623], ["S", 0.9019, 0.1104, 0.9976], ["S", 0.9017, 0.1103, 0.1261], ["Mo", 0.4023, 0.7771, 0.0629], ["S", 0.0686, 0.4438, 0.9977], ["S", 0.0677, 0.4437, 0.1259], ["Mo", 0.4014, 0.2769, 0.0618], ["S", 0.0693, 0.9442, 0.9977], ["S", 0.0681, 0.9432, 0.126], ["Mo", 0.5679, 0.6095, 0.0616], ["S", 0.2347, 0.2771, 0.9978], ["S", 0.2348, 0.2765, 0.1262], ["Mo", 0.7353, 0.944, 0.0617], ["S", 0.4008, 0.6104, 0.9982], ["S", 0.4019, 0.6094, 0.1266], ["Mo", 0.5685, 0.1101, 0.0619], ["S", 0.237, 0.7772, 0.9988], ["S", 0.2347, 0.7768, 0.1267], ["Mo", 0.7346, 0.4431, 0.062], ["S", 0.4015, 0.11, 0.9977], ["S", 0.4019, 0.1105, 0.1261], ["Mo", 0.9024, 0.7767, 0.0615], ["S", 0.5682, 0.4431, 0.9975], ["S", 0.568, 0.4433, 0.126], ["Mo", 0.9016, 0.2768, 0.0619], ["S", 0.5678, 0.943, 0.9979], ["S", 0.5696, 0.9447, 0.1264], ["O", 0.4214, 0.4684, 0.471], ["Hf", 0.182, 0.7454, 0.8308], ["O", 0.6525, 0.0774, 0.5425], ["O", 0.5481, 0.8539, 0.7523], ["Hf", 0.9985, 0.5036, 0.4737], ["O", 0.2179, 0.2948, 0.635], ["O", 0.4912, 0.5309, 0.6449], ["O", 0.5126, 0.128, 0.7393], ["O", 0.5243, 0.73, 0.4571], ["P", 0.009, 0.8967, 0.7842], ["O", 0.7012, 0.5902, 0.5363], ["O", 0.0331, 0.6352, 0.6922], ["Hf", 0.4132, 0.9102, 0.7264], ["O", 0.6675, 0.2334, 0.3912], ["O", 0.8011, 0.0295, 0.4682], ["Hf", 0.0476, 0.1162, 0.6836], ["O", 0.0016, 0.4151, 0.6494], ["O", 0.0523, 0.4129, 0.3377], ["Hf", 0.3262, 0.5803, 0.4887], ["O", 0.2847, 0.7107, 0.7624], ["O", 0.9105, 0.3289, 0.4239], ["O", 0.1899, 0.6585, 0.4812], ["O", 0.42, 0.2531, 0.8421], ["O", 0.2532, 0.9505, 0.7075], ["Hf", 0.5169, 0.5975, 0.3955], ["O", 0.1383, 0.7438, 0.5878], ["Hf", 0.5526, 0.4705, 0.8174], ["O", 0.8788, 0.3533, 0.2679], ["Hf", 0.269, 0.6581, 0.3342], ["O", 0.123, 0.7096, 0.3784], ["O", 0.2922, 0.4768, 0.771], ["O", 0.9963, 0.9154, 0.7206], ["O", 0.4563, 0.2928, 0.5379], ["O", 0.7351, 0.5354, 0.7023], ["O", 0.1306, 0.5805, 0.2645], ["O", 0.44, 0.171, 0.3129], ["O", 0.481, 0.3478, 0.7455], ["O", 0.7262, 0.7866, 0.6769], ["O", 0.6795, 0.3127, 0.4995], ["O", 0.3109, 0.6894, 0.8713], ["O", 0.906, 0.1323, 0.3658], ["Hf", 0.7201, 0.1693, 0.4662], ["O", 0.2819, 0.5354, 0.3997], ["P", 0.7847, 0.6553, 0.4847], ["O", 0.4564, 0.6405, 0.3238], ["O", 0.9631, 0.4316, 0.5479], ["P", 0.1313, 0.8472, 0.3987], ["O", 0.9443, 0.1652, 0.6206], ["Hf", 0.723, 0.8495, 0.7519], ["O", 0.2772, 0.5241, 0.568], ["O", 0.2465, 0.9697, 0.3632], ["Hf", 0.1, 0.8386, 0.6562], ["O", 0.4142, 0.8407, 0.3629], ["O", 0.3931, 0.794, 0.2653], ["O", 0.9056, 0.7092, 0.6204], ["O", 0.3618, 0.0359, 0.5619], ["Hf", 0.3451, 0.4067, 0.7033], ["Hf", 0.8723, 0.5474, 0.7621], ["O", 0.1128, 0.0143, 0.6248], ["O", 0.4149, 0.1691, 0.4277], ["O", 0.538, 0.0005, 0.4485], ["Hf", 0.5268, 0.3595, 0.4639], ["O", 0.0975, 0.3378, 0.244], ["O", 0.704, 0.8732, 0.2457], ["Hf", 0.1007, 0.3109, 0.4011], ["Hf", 0.337, 0.1213, 0.7725], ["O", 0.6879, 0.5713, 0.4346], ["Hf", 0.1303, 0.5052, 0.7284], ["O", 0.8073, 0.3488, 0.7323], ["Hf", 0.5884, 0.852, 0.3069], ["O", 0.7068, 0.825, 0.3698], ["Hf", 0.8489, 0.2191, 0.6829], ["O", 0.6385, 0.0567, 0.3205], ["O", 0.6217, 0.7644, 0.5783], ["O", 0.1332, 0.0195, 0.81], ["O", 0.4556, 0.2373, 0.6387], ["O", 0.8433, 0.051, 0.7198], ["O", 0.8253, 0.8103, 0.4785], ["O", 0.4708, 0.5514, 0.8645], ["O", 0.1811, 0.8831, 0.4588], ["O", 0.9941, 0.8488, 0.3898], ["Hf", 0.0966, 0.3274, 0.5735], ["O", 0.0551, 0.2935, 0.7218], ["Hf", 0.4235, 0.6806, 0.6186], ["O", 0.0872, 0.7607, 0.8965], ["Hf", 0.6984, 0.64, 0.6269], ["Hf", 0.2692, 0.8466, 0.5277], ["O", 0.2079, 0.291, 0.3288], ["O", 0.575, 0.6256, 0.7652], ["O", 0.1555, 0.2083, 0.5372], ["Hf", 0.8127, 0.2391, 0.3405], ["O", 0.9108, 0.6293, 0.4814], ["Hf", 0.4373, 0.6703, 0.8091], ["O", 0.286, 0.5548, 0.675], ["Hf", 0.2823, 0.178, 0.5852], ["Hf", 0.8869, 0.9572, 0.4101], ["O", 0.7477, 0.5178, 0.8244], ["Hf", 0.4775, 0.0441, 0.3767], ["Hf", 0.58, 0.2091, 0.5751], ["O", 0.8706, 0.8644, 0.8095], ["O", 0.2304, 0.1909, 0.7247], ["O", 0.1201, 0.1403, 0.4142], ["O", 0.4144, 0.7861, 0.5395], ["Hf", 0.3048, 0.1962, 0.3659], ["P", 0.0418, 0.4208, 0.2714], ["O", 0.0392, 0.541, 0.7971], ["O", 0.1227, 0.3936, 0.4806], ["O", 0.6659, 0.1756, 0.6468], ["Hf", 0.626, 0.8806, 0.5151], ["O", 0.0204, 0.7623, 0.7865], ["O", 0.3267, 0.9403, 0.8074], ["O", 0.4623, 0.3941, 0.3807], ["O", 0.7258, 0.4145, 0.6115], ["O", 0.6322, 0.8337, 0.8386], ["O", 0.4119, 0.8377, 0.6516], ["Hf", 0.9367, 0.5379, 0.614], ["Hf", 0.6166, 0.3151, 0.6928], ["H", 0.42, 0.1297, 0.2768], ["H", 0.1793, 0.3099, 0.2921], ["H", 0.7383, 0.8584, 0.2115], ["H", 0.3689, 0.7526, 0.2292], ["H", 0.3159, 0.6586, 0.9079], ["H", 0.6758, 0.8112, 0.8681], ["H", 0.3885, 0.2227, 0.8791], ["H", 0.9957, 0.7475, 0.9037]]}, "definitions": "The barrier for holes is the channel's valence edge less the insulator's, and that for electrons is the insulator's conduction edge less the channel's. By our own rule, the glass's valence edge passes over one filled level for every 20 anions, which in oxides usually puts it 0.2 to 0.7 eV under the highest, and with nitrogen can put it further. Its conduction edge passes over up to as many empty levels that are spread over fewer than ten atoms.", "run_times": ["r²SCAN and HSE06 on the channel in our DFT code, 2 runs (3 to 12 atoms): 8 to 30 s each on 16 vCPUs (AMD EPYC, Intel Xeon).", "melt, quench and vibrations of the glass with PET-MAD, 6 runs (110 atoms): 2,249 to 2,726 s each on 4 vCPUs (AMD EPYC).", "r²SCAN relaxation of the glass in our DFT code, 6 runs (110 atoms): 255 to 842 s each on 16 vCPUs (AMD EPYC).", "levels of the glass in our DFT code, once with HSE06 and twice with dielectric-dependent PBE0, 6 runs (110 atoms): 584 to 987 s each on 16 vCPUs (AMD EPYC, Intel Xeon).", "melt and quench of the film with PET-MAD, 16 runs (125 atoms): 1,835 to 2,173 s each on 4 vCPUs (AMD EPYC).", "relaxation of the sheet on the film with PET-MAD and D3, 16 runs (161 atoms): 470 to 1,150 s each on 4 vCPUs (AMD EPYC).", "r²SCAN+rVV10 relaxation of the stack in our DFT code, 16 runs (161 atoms): 101 to 200 s each on 16 vCPUs (AMD EPYC, Intel Xeon)."]}